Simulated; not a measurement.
{"property": "capture of carriers at a defect's level", "host": "α-Al₂O₃", "formula": "Al2O3", "space_group": "R-3c", "defect": "Ge on a site of Al next to a vacancy of Al", "symbol": "Ge_Al–v_Al", "level": "(+1/0)", "series": ["Capture at the levels of Ge_Al–v_Al in α-Al₂O₃", "Capture at the (+1/0) level of Ge_Al in α-Al₂O₃, alone and with a neighbouring defect", "Capture at the (+1/0) level of v_Al in α-Al₂O₃, alone and with a neighbouring defect"], "method": "Every value is calculated by DFT, and not measured, in our plane-wave PAW DFT code. Each is under its method's name: the screened hybrid HSE06; DD-r²SCAN, which is r²SCAN with a share of 1/ε∞ = 0.322 of unscreened exact exchange; the middle-range hybrid HISS; or plain r²SCAN, whose gap is too narrow. The cell has 190 sites, on r²SCAN's lattice, with one mean-value k-point and smooth cutoffs centred on 510 eV (HSE06 and HISS) and 540 eV (DD-r²SCAN and r²SCAN). Each charge's start came from a search of many sites, shapes and spins in r²SCAN and HSE06, on an earlier build. HSE06 relaxed those starts. To find two states that a downhill path joins, one charge's structure is then given the other charge and relaxed. Each method relaxed both states at those spins, and followed each along the line through the minima, with closed shells kept unpolarised. Lower electronic states were searched for at both minima's structures, and not at the other points. The points take a looser SCF tolerance than the default, which moved a test's energy by under 0.2 meV. Where the carrier leaves its orbital on the defect, the difference of the two curves is extended as a straight line. Levels have Kumagai and Oba's correction (Phys. Rev. B 89, 195205), and count from that method's own band edges. The ions beyond the cell are added, as a second vibration that a point charge displaces, to the relaxation energies, Huang–Rhys factors, light, barriers and cross-sections. Cross-sections follow Alkauskas, Yan and Van de Walle (Phys. Rev. B 90, 075202), on each method's anharmonic curves. All take HSE06's electron–phonon coupling with the bands within 26 meV of the edge, uncorrected for the cell's charge, and a point charge's Sommerfeld factor at HSE06's harmonic mean mass. That analysis is by our own code. There is no spin–orbit coupling, dispersion term, vibrational entropy or narrowing of the gap by vibrations.", "lab_check": {"result": "This kind missed most of the marks that were set before it was compared with measurements. Only its levels passed. The figures are HSE06's, mostly for Si, Ge and GaN, and no gate oxide or silicon nitride was checked.", "levels": "Passed in HSE06 and DD-r²SCAN, and missed in the other two. 55 of 57 were found, and missed by 0.13 eV on average (10% of the gap), and by up to 0.67. DD-r²SCAN's missed by 0.13, HISS's by 0.18 and r²SCAN's by 0.28. Differences within a host missed by 0.14 eV, which is 90% of their mean size, though those over 0.2 eV had the right sign in 93% of pairs. The only three in oxides (Ga₂O₃ and ZnO) were all about 0.4 eV too shallow (34 to 71% of their depth). HSE06's gaps of GaN and AlN are 8% too narrow, and the other hybrids' 5 to 16% too wide. Oxides' gaps may be further off.", "relaxation_energies": "Missed. 20 were too large by 0.17 eV on average (53% of the measured mean), as an offset and not a factor, and the other hybrids' were larger still. In GaN about 0.07 eV of that comes from how the measured ones are defined. Changes within a host were good to 28%, and those over 0.1 eV had the right sign in 96% of pairs. Ten phonon energies were 37% too low, largely as they leave out the ions beyond the cell.", "light": "Missed. All 16 energies were too low, by 0.45 eV on average (17%; DD-r²SCAN's missed by 12% and HISS's by 11%) and by up to 1.3 in ZnO, though changes over 0.2 eV within a host all had the right sign. Ten widths in GaN were within 11% on average, but their order was unreliable.", "cross_sections": "Missed badly. 30 of 44 got a value. The 16 that release under three times their relaxation energy were off by a median factor of 10, and by up to 10⁵. The other 14 were off by a median factor of about 6,000, and by up to 10¹⁰ or more, nearly all too low, as were all 7 at attractive centres.", "barriers": "Missed. The cross-sections' own had a value for only 11, which missed by 0.02 eV on average, or as much as their size. Of the 16 classical barriers on the curves, 8 were under 0.1 eV, and the rest were 0.12 to 2.3 eV. So a high barrier or a small cross-section here doesn't show that the real capture is slow."}, "known_error": "A random sample, of 69 levels of 25 defects, was repeated in HSE06 in a cell about twice as large, at one k-point. In gaps over 2 eV the levels moved by 0.3% of the gap on average, the relaxation energies by 1.5% of their mean and the barriers by 5% of theirs. In narrower gaps those were 1.3%, 7% and 27%, the last mostly in a few cases. Cross-sections typically moved under twofold, but at worst by over 10⁵ (in Ge). By the later, fuller set of those repeats, about one in nine distances between the minima, and one in seven Huang–Rhys factors, moved by 10% or more. Searching 26 crossings in all coordinates changed their barriers by about 20% of their mean, and lowered 5 by over 0.1 eV. In a small cell, VASP's HSE06 repeated 172 sums of the two relaxation energies to 0.3% of their mean in the wider gaps, and to 0.5% in the narrower. In one more it ended in another electronic state, and was 55% higher. A barrier that rests on an extended curve is rough. Searching 61 defects again, with three times the random moves, found a lower state at 7 of their 183 stable charges (4%).", "definitions": "Q is the mass-weighted distance along the straight line from the higher charge's minimum (x = 0) to the lower's (x = 1). A charge's relaxation energy is its energy at the other's structure above its own minimum. Its phonon energy is from the cell's curvature along Q about that minimum, and its Huang–Rhys factor counts the phonons in its relaxation. A barrier on the curves is the least classical energy at which the two states meet, with the carrier at its band's edge. Tunnelling or a crossing off the line can make a real activation energy far lower, and a repulsive centre's field adds to it. Marcus's is (released − λ)²/4λ, for the mean relaxation energy λ, where the two are within twofold. A capture is inverted if it releases more than the final charge's relaxation energy. Light's energies are vertical ones, between the level and that band's edge. They're given where they lie in the gap and both charges keep the carrier on the defect, and don't show that it glows. A width is at half height, for a Gaussian. It takes one vibration along the line for all those in the cell, and so is narrower than they would give wherever soft and stiff ones both take part. A cross-section is for direct capture by many phonons alone, into one final structure, and is the coefficient over √(3kT/m), with the density-of-states mass. It leaves out capture through excited or hydrogen-like states, other vibrations, Auger capture and light, so a real one can be far larger. The carrier is taken to be in its band, though many oxides trap holes by themselves. A host's atom between the sites, with an empty site beside it, has sometimes just swung aside by about 1 Å, with its bonds whole. A small v is a vacancy.", "notes_with_values_in_HSE06_unless_they_name_another_method": ["Some of these results are doubtful; see the notes after them."], "band_gap_eV": {"HSE06": 8.11, "DD-r²SCAN": 10.15, "HISS": 9.45, "r²SCAN": 7.15}, "level_above_valence_band_eV": {"HSE06": 1.21, "DD-r²SCAN": 2.3, "HISS": 1.76, "r²SCAN": 0.39}, "distance_between_the_minima_u½Å": {"HSE06": 1.49, "DD-r²SCAN": 1.56, "HISS": 1.56, "r²SCAN": 0.96}, "longest_move_of_an_atom_Å": {"HSE06": 0.15, "DD-r²SCAN": 0.16, "HISS": 0.16, "r²SCAN": 0.08}, "part_of_each_relaxation_energy_from_ions_beyond_the_cell_eV": 0.39, "states": [{"charge": 1, "net_spin_μB": 1, "structure_in_HSE06": "One Ge lies on a 6-fold site of Al, with 6 O at 1.85 to 1.94 Å. A 6-fold site of Al is empty, 2.46 Å from the Ge.", "relaxation_energy_eV": {"HSE06": 1.28, "DD-r²SCAN": 1.6, "HISS": 1.6, "r²SCAN": 0.67}, "phonon_energy_meV": {"HSE06": 62, "DD-r²SCAN": 65, "HISS": 65, "r²SCAN": 53}, "Huang_Rhys_factor": {"HSE06": 18.0, "DD-r²SCAN": 22.0, "HISS": 22.0, "r²SCAN": 8.8}}, {"charge": 0, "net_spin_μB": 2, "structure_in_HSE06": "One Ge lies on a 6-fold site of Al, with 6 O at 1.84 to 1.94 Å. A 6-fold site of Al is empty, 2.45 Å from the Ge.", "relaxation_energy_eV": {"r²SCAN": 0.76}, "phonon_energy_meV": {"HSE06": 62, "DD-r²SCAN": 67, "HISS": 67, "r²SCAN": 56}, "Huang_Rhys_factor": {"HSE06": 14.0, "DD-r²SCAN": 20.0, "HISS": 20.0, "r²SCAN": 10.0}}], "electron_capture": {"reaction": "Ge_Al–v_Al(+1) + e⁻ → Ge_Al–v_Al(0)", "centre": "attractive", "energy_released_eV": {"HSE06": 6.91, "DD-r²SCAN": 7.85, "HISS": 7.69, "r²SCAN": 6.76}, "barrier_rests_on_an_extended_curve_in": "HSE06, DD-r²SCAN and HISS", "barrier_on_the_curves_eV": {"HSE06": "over 2.5", "DD-r²SCAN": "over 2.5", "HISS": "over 2.5", "r²SCAN": "over 2.5"}, "Marcus's_barrier_eV": {"HSE06": "over 2.5", "DD-r²SCAN": "over 2.5", "HISS": "over 2.5", "r²SCAN": "over 2.5"}, "emitted_light_eV": {"HSE06": 5.85, "DD-r²SCAN": 6.35, "HISS": 6.2, "r²SCAN": 6.0}, "its_width_at_0_K_eV": {"r²SCAN": 0.6}, "absorbed_light_that_frees_the_carrier_eV": {"DD-r²SCAN": 9.45, "HISS": 9.29}, "doubts_on_the_cross_section": "In HSE06 the capture releases over three times its relaxation energy, where one vibration gives far too little, and other routes usually take over. An attractive centre often captures much faster through its hydrogen-like states.", "direct_multiphonon_cross_section_at_300_K_cm²": {"HSE06": "under 1e-24", "DD-r²SCAN": "under 1e-24", "HISS": "under 1e-24", "r²SCAN": "under 1e-24"}, "in_HSE06": {"coupling_eV_per_u½Å": 0.016, "coupling_taken_at": "Ge_Al–v_Al(0)", "Sommerfeld_factor_at_300_K": 10.0}}, "hole_capture": {"reaction": "Ge_Al–v_Al(0) + h⁺ → Ge_Al–v_Al(+1)", "centre": "neutral", "energy_released_eV": {"HSE06": 1.21, "DD-r²SCAN": 2.3, "HISS": 1.76, "r²SCAN": 0.39}, "barrier_rests_on_an_extended_curve_in": "DD-r²SCAN and HISS", "barrier_on_the_curves_eV": {"HSE06": 0.0, "DD-r²SCAN": 0.08, "HISS": 0.0, "r²SCAN": 0.03}, "Marcus's_barrier_eV": {"HSE06": 0.0, "DD-r²SCAN": 0.09, "HISS": 0.01, "r²SCAN": 0.04}, "emitted_light_eV": {"DD-r²SCAN": 0.69, "HISS": 0.16}, "absorbed_light_that_frees_the_carrier_eV": {"HSE06": 2.27, "DD-r²SCAN": 3.8, "HISS": 3.25, "r²SCAN": 1.15}, "no_cross_section": "No usable electron–phonon coupling was obtained."}, "agreement_between_methods": {"the_level_lies": {"in the gap's lower half": "HSE06, DD-r²SCAN, HISS and r²SCAN"}, "the_lower_barrier_on_the_curves_is": {"the hole's": "HSE06, DD-r²SCAN, HISS and r²SCAN"}, "the_electron's_capture_is": {"inverted": "HSE06, DD-r²SCAN, HISS and r²SCAN"}, "the_hole's_capture_is": {"not inverted": "HSE06 and r²SCAN", "inverted": "DD-r²SCAN and HISS"}, "range_of_λ_among_the_hybrids_as_percent_of_its_mean": 27}, "atoms_in_HSE06": {"orbital_that_takes_the_carrier": "By Löwdin's projections at x = 0.5 and one k-point, which can make like atoms differ, it has 71% on O7 (mostly p) and 13% on O10 (mostly p), and 4% on the half of the atoms that is furthest from the defect.", "bonds_and_near_distances_that_change_most_Å_from_+1_to_0": ["O7–O9 3.257 → 3.116", "Al2–O12 1.896 → 2.021", "Al1–O11 1.855 → 1.967", "O8–O7 3.257 → 3.155", "O7–Al1 1.941 → 1.839", "Al2–O7 1.870 → 1.772", "O10–Al4 1.911 → 1.818", "O7–Al3 1.933 → 1.852", "O3–O7 4.104 → 4.025"], "shortest_distances_between_a_vacancy's_neighbours_Å": ["O–O 2.66 → 2.66 (2.53 in the perfect crystal)", "O–O 2.66 → 2.66 (2.53 in the perfect crystal)", "O–O 2.66 → 2.67 (2.53 in the perfect crystal)", "O–O 2.82 → 2.81 (2.62 in the perfect crystal)", "O–O 2.82 → 2.83 (2.62 in the perfect crystal)", "O–O 2.82 → 2.84 (2.62 in the perfect crystal)"], "columns": "atom | place at x = 0, in Å from the defect's middle | move to x = 1, in Å | moments at x = 0 and 1, in μB | Bader charges likewise", "nearest_atoms": ["Ge1 | 0.00 0.00 -1.23 | 0.00 0.00 0.00 | 0.00 0.00 | 2.62 2.62", "O1 | 0.74 -1.34 -0.19 | 0.00 0.00 -0.02 | 0.00 0.01 | -1.56 -1.56", "O2 | 0.79 1.31 -0.19 | -0.01 0.01 -0.03 | 0.00 0.00 | -1.56 -1.57", "O3 | -1.53 0.03 -0.19 | 0.00 0.00 -0.01 | 0.01 0.01 | -1.56 -1.56", "O4 | 1.64 0.10 -2.26 | 0.00 0.00 -0.01 | 0.00 0.00 | -1.60 -1.60", "O5 | -0.91 1.37 -2.26 | 0.00 0.00 -0.01 | 0.00 0.00 | -1.60 -1.60", "O6 | -0.73 -1.47 -2.26 | 0.00 0.00 -0.01 | 0.00 0.00 | -1.60 -1.60", "O7 | 1.88 -0.12 2.09 | -0.13 -0.02 0.03 | -0.73 0.05 | -1.05 -1.66", "O8 | -0.83 1.69 2.09 | 0.01 -0.01 0.00 | 0.73 0.73 | -1.05 -1.05", "O9 | -1.04 -1.56 2.09 | 0.01 0.01 0.00 | 0.73 0.73 | -1.05 -1.05", "Al1 | 2.31 -1.39 0.68 | -0.06 0.09 0.09 | -0.01 0.00 | 2.59 2.59", "Al2 | 2.42 1.45 2.95 | -0.06 -0.11 -0.08 | -0.01 0.00 | 2.59 2.59", "Al3 | 2.40 -1.40 3.44 | 0.00 0.05 -0.07 | -0.01 0.00 | 2.59 2.59", "O10 | 3.81 -1.34 2.07 | 0.07 -0.06 0.01 | -0.14 0.01 | -1.61 -1.72", "O11 | 3.10 -2.87 -0.10 | -0.02 0.02 0.01 | 0.00 0.00 | -1.72 -1.72", "O12 | 3.12 2.64 4.25 | -0.02 -0.01 -0.01 | 0.00 0.00 | -1.73 -1.72", "Al4 | 4.76 -2.75 2.93 | 0.00 0.01 -0.01 | -0.01 0.00 | 2.59 2.59"]}, "curves_in_HSE06": {"columns": "x | Q in u½Å | the cell's energy in eV above its own minimum, of Ge_Al–v_Al(+1) | of Ge_Al–v_Al(0). Brackets mark a point that the curve leaves out, as one charge's electrons are changing their state there or before it, and a dash one that wasn't obtained.", "points": ["-1.57 | -2.33 | 2.606 | (3.877)", "-1.16 | -1.72 | 1.405 | (2.563)", "-0.77 | -1.14 | 0.605 | (1.651)", "-0.38 | -0.56 | 0.145 | (1.055)", "0.00 | 0.00 | 0.000 | (0.665)", "0.25 | 0.37 | 0.062 | 0.433", "0.50 | 0.74 | 0.243 | 0.219", "0.75 | 1.11 | 0.529 | 0.060", "1.39 | 2.06 | (1.397) | 0.161", "1.75 | 2.60 | – | 0.609", "2.12 | 3.15 | – | 1.406", "2.51 | 3.74 | – | 2.605"]}, "host_crystal": {"primitive_cell_Å": ["-4.7596 0.0000 0.0000", "2.3798 -4.1219 0.0000", "-2.3798 1.3740 4.3321"], "supercell_matrix": [[-2, -3, -1], [0, 2, -1], [3, 0, -1]], "nearest_image_Å": 12.7, "means_over_directions_in_r²SCAN": {"optical_permittivity": 3.1, "static_permittivity": 10.1, "mean_longitudinal_optical_phonon_meV": 108}, "masses_of_one_band_and_valley_in_HSE06": {"electron": {"density_of_states": 0.38, "harmonic_mean": 0.38}, "hole": {"density_of_states": 2.1, "harmonic_mean": 0.9}}}, "notes_on_the_results": {"notes_with_values_in_HSE06_unless_they_name_another_method": ["In the search for starts Ge_Al–v_Al(+1) had another spin within 0.1 eV, so its spin is undecided.", "In r²SCAN the search's lowest Ge_Al–v_Al(+1) had a net spin of 3 μB, but that method's values here are at HSE06's spin.", "Ge_Al–v_Al(+1) has opposed moments, and may be a broken-symmetry stand-in for its true spin state.", "In the search for starts Ge_Al–v_Al(0) had another spin within 0.1 eV, so its spin is undecided.", "In HSE06, DD-r²SCAN and HISS Ge_Al–v_Al(0) changes its electronic state on the way to the conduction band, probably as its remaining hole hops to the carrier's atom. Its curve is extended from before that change.", "In DD-r²SCAN the curves leave out one or more points at or between the minima, from where the energy or slope breaks from their trend, so barriers beyond that are less sure."]}, "run_times": ["HSE06 relaxation and search for lower electronic states in our DFT code, 3 runs (189 atoms): 32 to 39 s each on one H100.", "HSE06 in our DFT code: both charges' relaxations, the points of both curves, and the searches for lower electronic states (189 atoms): 242 s on one H100.", "HSE06 relaxation of the perfect supercell, and band edges in the primitive cell, in our DFT code (190 atoms): 22 s on one H200.", "HSE06 electron–phonon couplings with the band edges in our DFT code (189 atoms): 145 s on one H100.", "DD-r²SCAN in our DFT code: both charges' relaxations, the points of both curves, and the searches for lower electronic states (189 atoms): 286 s on one H100.", "DD-r²SCAN relaxation of the perfect supercell, and band edges in the primitive cell, in our DFT code (190 atoms): 14 s on one H200.", "HISS in our DFT code: both charges' relaxations, the points of both curves, and the searches for lower electronic states (189 atoms): 264 s on one H100.", "HISS relaxation of the perfect supercell, and band edges in the primitive cell, in our DFT code (190 atoms): 28 s on one H200.", "r²SCAN in our DFT code: both charges' relaxations, the points of both curves, and the searches for lower electronic states (189 atoms): 1,474 s on 32 vCPUs (Intel Xeon Platinum 8259CL).", "r²SCAN relaxation of the perfect supercell, and band edges in the primitive cell, in our DFT code (190 atoms): 12 s on 32 vCPUs (AMD EPYC)."]}